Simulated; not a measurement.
{"material": "amorphous SiO₂/largely crystalline HfO₂ with an oxide layer of 75% P and 25% Pr", "family": "dipole layers between amorphous silica and largely crystalline hafnia", "design": {"dopant": "P", "codopant": "Pr", "share": 25}, "added_cations_1e14_per_cm2": {"P": 5.44, "Pr": 1.81}, "method": "Learned potentials made this structure. NEP89 quenched the two films, and PET-MAD relaxed them, and then, with every mass set to 25 u, melted the middle of the stack at 5000 K, held it at 3200 K for 4.5 ps, cooled it to 1400 K in 9 ps and then to 100 K, and relaxed it. r²SCAN in our DFT code at 500 eV (PAW, Γ point, dipole correction) then relaxed it for up to 12 steps, towards 0.12 eV/Å. Atoms tagged 0 stayed where the potentials put them, and those tagged 2 moved as one body. The undoped stacks' and crystalline oxides' values were calculated beforehand in our DFT code, with the same PAW files. A threshold shift is the vacuum step of a blank, which is the same stack with a layer of HfO₂, less this stack's. The learned potential is poor for open 4f shells, so it melted La in place of Pr, and only the DFT relaxation tells the two apart. There Pr is trivalent, with its 4f electrons held in the core, so their levels are left out of the gap. In trials with P alone, no chain of bonds joined the silica to the hafnia in 3 of 16 cells. The shift of such a cell is that of two separate faces with the oxide between them, and not of a bonded gate stack.", "check_against_measurements": "This method missed its check: for six elements, differences between mean shifts were 0.32 V off, where 0.25 was allowed and predicting no change gives 0.44. That supports a large change's direction, and not its size. The other quantities are unchecked. No measured shift was compared for P. No measured shift was compared for Pr.", "limits": "There is no silicon channel, gate metal or fixed charge, and the layer was put at the interface by hand. The potentials have no explicit long-range electrostatics. PET-MAD's energies favour large dipoles more than r²SCAN's do, so it probably exaggerates differences between layers. The slab's free faces can set its gap. The melt's height is fixed by an assumed volume for each oxide, which the added thickness mostly repeats.", "note": "This is one small glass. Its step scatters from glass to glass by 0.6 to 1.2 V, depending on the layer, so only the mean of many is a prediction. A state's shares are as our DFT code divides it among the atoms, and another division would give other shares.", "caution": "Some of these results are doubtful; see the notes after them.", "zero_of_the_shifts": "The blank only adds HfO₂ to HfO₂, which should shift nothing, yet its vacuum step lies 0.26 ± 0.05 V from that of the stack with no layer, for an unknown cause. So the zero of these shifts is unsure by about that much, and those from the blank were mostly more negative than the measured ones.", "threshold_shift_of_all_cells_V": {"mean": -0.481, "standard_error": 0.098, "cells": 127, "mean_from_the_stack_with_no_layer": -0.208}, "r2SCAN": {"vacuum_step_hafnia_less_silica_eV": 1.389, "slab_gap_eV": 2.406, "highest_filled_state_shares": {"O": 0.95, "Si": 0.0, "Hf": 0.05, "Pr": 0.0, "P": 0.0}, "lowest_empty_state_shares": {"O": 0.69, "Si": 0.27, "Hf": 0.0, "Pr": 0.01, "P": 0.02}, "threshold_shift_V": -3.388, "largest_force_left_eV_per_angstrom": 0.083, "dopants": {"P": {"effective_coordination_number": 3.89, "oxygen_bond_angstrom": 1.535, "share_of_its_oxygens_on_Si": 0.18, "share_of_its_oxygens_on_Hf": 0.5}, "Pr": {"effective_coordination_number": 5.98, "oxygen_bond_angstrom": 2.452, "share_of_its_oxygens_on_Si": 0.08, "share_of_its_oxygens_on_Hf": 0.54}}, "Si_O_Si_bridges": 45, "oxygens_on_one_Si": 6, "O_O_bonds": 0}, "HSE06_on_that_structure": {"vacuum_step_hafnia_less_silica_eV": 1.38, "slab_gap_eV": 3.358}, "structure_from_the_learned_potentials": {"cell_angstrom": [10.5, 10.5, 30.0], "elements": "O O O O Si O O Si O O O Si O O Si O O Si O O O O O O O O O O Si O Si O Si O O Si O Si O O O O Si O Si O O Si O O Si Si Si O O Si O O O O O Si Si O Si Si O Si Si Si O O O O O O O O O O O Hf Hf O Hf Hf O O O O O O O O O O O O O Hf O Hf O Hf O O O Hf O O O O Hf O O O O O Hf O Hf O Hf Hf Hf Hf Hf Hf Hf Hf O O O Hf Hf O O Hf O O O Hf O Hf O O O Pr O O P O P O O O O O O P P O O P O O O P Pr O", "tags": "10111101010011110011001101001001100010001001010101010111000000010100100111211111222121211122212122222212121112221111221211211111212212222222111211111111111111111111111111", "positions_angstrom": [[0.81, 1.838, 9.798], [8.316, 8.392, 5.344], [4.661, 3.975, 11.63], [1.663, 0.278, 11.862], [4.575, 2.368, 11.493], [8.885, 5.312, 12.757], [6.318, 6.711, 5.165], [8.225, 4.994, 14.291], [1.421, 1.264, 5.419], [6.624, 0.618, 9.963], [6.534, 1.057, 5.844], [5.37, 5.598, 5.857], [4.553, 9.398, 10.27], [4.482, 5.102, 9.409], [8.58, 8.943, 11.395], [5.985, 1.759, 12.13], [9.181, 1.003, 5.485], [1.27, 0.757, 8.716], [7.773, 10.154, 12.13], [0.609, 2.616, 12.047], [0.269, 9.429, 5.62], [5.67, 9.144, 5.652], [8.028, 7.577, 11.979], [3.305, 7.427, 9.044], [2.613, 5.385, 7.46], [6.733, 5.435, 11.052], [7.86, 4.992, 8.021], [8.038, 2.604, 7.202], [5.139, 5.368, 10.867], [3.978, 0.631, 5.62], [2.709, 4.539, 6.076], [9.069, 6.072, 10.093], [3.716, 8.006, 10.508], [3.137, 3.019, 6.373], [5.168, 0.045, 7.917], [8.206, 8.943, 8.244], [1.297, 9.835, 9.493], [0.126, 0.5, 6.002], [1.202, 4.577, 5.483], [2.591, 0.856, 7.789], [7.192, 3.841, 13.897], [9.595, 8.329, 7.665], [6.825, 8.054, 5.926], [4.519, 6.829, 11.314], [2.78, 1.459, 6.288], [4.266, 1.547, 10.121], [8.992, 4.563, 5.681], [8.198, 6.039, 11.494], [10.44, 6.802, 5.691], [8.731, 1.764, 11.162], [10.389, 5.257, 6.164], [1.189, 9.416, 11.043], [3.793, 6.082, 8.3], [10.209, 9.085, 11.557], [9.597, 3.695, 9.822], [7.29, 1.005, 11.385], [3.939, 5.173, 5.188], [8.042, 10.459, 7.678], [7.034, 8.044, 7.555], [0.086, 0.824, 7.615], [4.993, 6.322, 7.257], [9.786, 8.22, 6.05], [7.77, 4.099, 6.671], [8.236, 8.968, 9.826], [9.235, 4.966, 8.89], [5.114, 0.235, 9.51], [6.305, 4.276, 6.013], [5.329, 0.082, 6.294], [10.104, 2.474, 10.676], [7.97, 1.132, 6.566], [10.423, 5.112, 7.798], [2.338, 8.33, 11.324], [9.678, 6.982, 21.118], [10.006, 3.644, 21.304], [5.777, 7.086, 24.781], [6.873, 5.615, 18.79], [7.416, 3.941, 20.832], [0.692, 3.815, 19.054], [4.563, 10.482, 21.197], [9.323, 4.786, 15.461], [8.54, 1.834, 23.019], [1.82, 8.831, 24.407], [4.406, 0.082, 23.308], [7.234, 0.063, 20.899], [9.654, 3.584, 23.308], [5.96, 5.3, 20.714], [5.818, 5.329, 22.825], [8.748, 1.863, 19.71], [7.418, 6.439, 14.662], [4.569, 8.834, 19.065], [8.219, 7.08, 24.833], [2.967, 0.082, 24.832], [3.291, 5.332, 23.02], [2.129, 9.085, 19.834], [0.526, 7.084, 24.779], [4.97, 3.473, 21.178], [5.777, 3.582, 24.783], [0.569, 8.83, 22.822], [2.968, 3.582, 24.835], [1.819, 5.332, 24.407], [8.218, 0.081, 24.831], [7.072, 8.831, 24.409], [7.062, 7.192, 20.737], [1.82, 1.83, 24.407], [7.181, 8.999, 18.868], [0.568, 5.332, 22.821], [9.731, 8.688, 19.135], [0.424, 8.577, 20.708], [4.565, 7.213, 21.218], [3.29, 1.833, 23.019], [8.542, 8.831, 23.018], [8.539, 5.333, 23.017], [5.372, 5.116, 17.542], [10.068, 10.482, 21.01], [9.727, 5.806, 18.641], [3.161, 7.038, 17.542], [8.218, 3.583, 24.835], [5.818, 1.824, 22.825], [3.381, 7.215, 19.599], [0.567, 1.823, 22.823], [0.192, 5.275, 20.416], [6.691, 8.773, 15.388], [7.07, 1.83, 24.409], [5.989, 8.939, 20.63], [3.212, 0.229, 19.807], [10.418, 4.585, 17.157], [0.242, 2.034, 20.396], [8.196, 7.182, 19.008], [4.405, 3.583, 23.311], [6.629, 2.183, 20.875], [2.968, 7.081, 24.833], [5.818, 8.83, 22.825], [3.847, 5.164, 15.997], [9.656, 0.083, 23.306], [7.07, 5.332, 24.409], [3.29, 8.832, 23.018], [0.527, 3.584, 24.777], [4.406, 7.084, 23.308], [5.778, 0.083, 24.781], [0.526, 0.082, 24.779], [2.178, 1.618, 20.578], [8.6, 10.422, 19.329], [1.634, 6.678, 20.405], [9.656, 7.082, 23.306], [1.437, 5.633, 16.405], [9.224, 0.36, 17.256], [1.318, 1.413, 13.999], [4.567, 9.07, 16.483], [2.948, 7.409, 15.176], [3.183, 10.455, 14.988], [7.112, 7.393, 15.863], [10.378, 2.573, 16.741], [2.255, 1.077, 15.335], [5.911, 1.518, 19.025], [4.557, 3.136, 17.696], [2.831, 2.392, 15.672], [6.572, 4.133, 16.412], [3.165, 2.143, 12.436], [5.688, 1.19, 16.482], [1.702, 1.633, 12.546], [5.042, 1.704, 17.772], [8.231, 7.317, 16.885], [3.804, 0.744, 17.934], [2.817, 6.307, 16.185], [4.367, 5.463, 19.34], [1.085, 0.474, 16.21], [5.789, 6.918, 16.574], [0.01, 1.143, 17.235], [5.377, 3.127, 14.988], [0.706, 0.984, 18.579]]}, "structure_after_r2SCAN": {"cell_angstrom": [10.5, 10.5, 30.0], "elements": "O O O O Si O O Si O O O Si O O Si O O Si O O O O O O O O O O Si O Si O Si O O Si O Si O O O O Si O Si O O Si O O Si Si Si O O Si O O O O O Si Si O Si Si O Si Si Si O O O O O O O O O O O Hf Hf O Hf Hf O O O O O O O O O O O O O Hf O Hf O Hf O O O Hf O O O O Hf O O O O O Hf O Hf O Hf Hf Hf Hf Hf Hf Hf Hf O O O Hf Hf O O Hf O O O Hf O Hf O O O Pr O O P O P O O O O O O P P O O P O O O P Pr O", "tags": "10111101010011110011001101001001100010001001010101010111000000010100100111211111222121211122212122222212121112221111221211211111212212222222111211111111111111111111111111", "positions_angstrom": [[0.806, 1.856, 9.773], [8.316, 8.392, 5.344], [4.724, 3.974, 11.592], [1.732, 0.296, 11.764], [4.588, 2.374, 11.474], [9.024, 5.204, 12.616], [6.318, 6.711, 5.165], [8.442, 4.783, 14.196], [1.421, 1.264, 5.419], [6.645, 0.621, 9.96], [6.534, 1.057, 5.844], [5.37, 5.598, 5.857], [4.565, 9.402, 10.256], [4.498, 5.105, 9.394], [8.596, 8.932, 11.4], [5.972, 1.729, 12.126], [9.181, 1.003, 5.485], [1.27, 0.757, 8.716], [7.768, 10.133, 12.121], [0.624, 2.592, 12.044], [0.269, 9.429, 5.62], [5.67, 9.144, 5.652], [8.095, 7.546, 11.973], [3.327, 7.436, 9.028], [2.613, 5.385, 7.46], [6.777, 5.453, 11.008], [7.86, 4.992, 8.021], [8.038, 2.604, 7.202], [5.181, 5.376, 10.851], [3.978, 0.631, 5.62], [2.709, 4.539, 6.076], [9.096, 6.101, 10.041], [3.733, 8.009, 10.504], [3.137, 3.019, 6.373], [5.168, 0.045, 7.917], [8.206, 8.943, 8.244], [1.289, 9.826, 9.462], [0.126, 0.5, 6.002], [1.202, 4.577, 5.483], [2.591, 0.856, 7.789], [7.475, 3.589, 13.729], [9.595, 8.329, 7.665], [6.825, 8.054, 5.926], [4.55, 6.834, 11.284], [2.78, 1.459, 6.288], [4.292, 1.565, 10.087], [8.992, 4.563, 5.681], [8.263, 6.013, 11.474], [10.44, 6.802, 5.691], [8.744, 1.738, 11.137], [10.389, 5.257, 6.164], [1.208, 9.42, 11.026], [3.793, 6.082, 8.3], [10.223, 9.115, 11.53], [9.588, 3.686, 9.807], [7.302, 0.999, 11.398], [3.939, 5.173, 5.188], [8.042, 10.459, 7.678], [7.034, 8.044, 7.555], [0.086, 0.824, 7.615], [4.993, 6.322, 7.257], [9.786, 8.22, 6.05], [7.77, 4.099, 6.671], [8.239, 8.961, 9.821], [9.235, 4.966, 8.89], [5.134, 0.243, 9.517], [6.305, 4.276, 6.013], [5.329, 0.082, 6.294], [10.108, 2.48, 10.69], [7.97, 1.132, 6.566], [10.423, 5.112, 7.798], [2.345, 8.32, 11.297], [10.056, 6.804, 20.925], [10.398, 3.472, 21.106], [6.161, 6.912, 24.598], [7.214, 5.463, 18.594], [7.775, 3.776, 20.636], [1.029, 3.674, 18.795], [4.932, 10.289, 21.034], [9.627, 4.631, 15.272], [8.923, 1.66, 22.836], [2.203, 8.657, 24.225], [4.79, -0.092, 23.125], [7.587, -0.121, 20.705], [10.037, 3.41, 23.125], [6.322, 5.11, 20.544], [6.201, 5.155, 22.642], [8.986, 1.7, 19.583], [7.612, 6.226, 14.512], [4.918, 8.692, 18.825], [8.602, 6.906, 24.651], [3.351, -0.092, 24.649], [3.674, 5.158, 22.837], [2.513, 8.94, 19.691], [0.91, 6.91, 24.597], [5.334, 3.304, 20.979], [6.161, 3.408, 24.6], [0.953, 8.656, 22.64], [3.351, 3.408, 24.653], [2.202, 5.158, 24.225], [8.602, -0.093, 24.649], [7.455, 8.657, 24.226], [7.434, 7.03, 20.542], [2.203, 1.656, 24.225], [7.535, 8.84, 18.676], [0.951, 5.158, 22.638], [10.09, 8.521, 18.954], [0.79, 8.406, 20.526], [4.917, 7.07, 21.013], [3.674, 1.659, 22.836], [8.925, 8.657, 22.836], [8.922, 5.159, 22.835], [5.703, 4.989, 17.385], [10.41, 10.314, 20.852], [10.058, 5.653, 18.422], [3.526, 6.84, 17.331], [8.602, 3.409, 24.652], [6.201, 1.65, 22.643], [3.742, 7.062, 19.412], [0.951, 1.649, 22.641], [0.545, 5.107, 20.205], [6.936, 8.594, 15.138], [7.454, 1.656, 24.227], [6.355, 8.767, 20.449], [3.635, 0.056, 19.619], [10.766, 4.428, 16.986], [0.563, 1.81, 20.284], [8.54, 7.035, 18.812], [4.788, 3.409, 23.129], [6.992, 1.998, 20.69], [3.351, 6.908, 24.65], [6.202, 8.656, 22.642], [4.202, 4.989, 15.758], [10.04, -0.091, 23.124], [7.454, 5.158, 24.227], [3.674, 8.658, 22.835], [0.911, 3.41, 24.594], [4.789, 6.91, 23.126], [6.161, -0.091, 24.598], [0.91, -0.092, 24.597], [2.506, 1.435, 20.268], [8.957, 10.26, 19.136], [1.981, 6.52, 20.159], [10.039, 6.909, 23.123], [1.785, 5.465, 16.163], [9.377, 0.205, 16.971], [1.411, 1.313, 13.961], [4.833, 8.903, 16.302], [3.306, 7.242, 14.966], [3.346, 10.273, 14.789], [7.376, 7.245, 15.681], [10.592, 2.41, 16.55], [2.474, 0.906, 15.223], [6.011, 1.277, 18.898], [4.875, 2.957, 17.433], [3.101, 2.215, 15.487], [6.919, 4.034, 16.243], [3.174, 2.177, 12.372], [5.97, 0.982, 16.311], [1.736, 1.616, 12.523], [5.265, 1.5, 17.575], [8.531, 7.198, 16.654], [3.999, 0.566, 17.65], [3.171, 6.13, 15.969], [4.71, 5.291, 19.169], [1.342, 0.315, 16.136], [6.077, 6.807, 16.45], [0.16, 0.986, 17.046], [5.632, 2.944, 14.909], [0.718, 0.759, 18.443]]}, "notes_on_the_results": {"known_limit": "Where our DFT code holds a lanthanide's 4f shell in the core, it uses pslibrary's PAW files with an added f projector. That projector was set by agreement with VASP, so a repeat in VASP isn't wholly independent. "}, "run_times": ["melt and quench of 2 cells with the learned potential PET-MAD, 64 runs (170 atoms): 2,153 to 7,219 s each on 4 vCPUs (AMD EPYC, Intel Xeon).", "r²SCAN relaxation in our DFT code, 128 runs (170 atoms): 154 to 1,458 s each on 16 vCPUs (AMD EPYC, Intel Xeon).", "HSE06 single point in our DFT code, 4 runs (170 atoms): 589 to 889 s each on 16 vCPUs (AMD EPYC, Intel Xeon)."]}